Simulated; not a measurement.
{"property": "XPS core-level shifts at a defect", "host": "hexagonal La₂O₃", "formula": "La2O3", "space_group": "P-3m1", "defect": "N on a site of O next to an interstitial H", "symbol": "N_O–H_i(0)", "charge": 0, "series": ["Core-level shifts of N in hexagonal La₂O₃", "Core-level shifts of the host's atoms around a guest on a site of O next to an interstitial H in hexagonal La₂O₃"], "method": "Every value is calculated by DFT, and not measured, in the plane-wave PAW program VASP 6.6.1. The cell has 120 sites, on a lattice from r²SCAN in our DFT code, with one mean-value k-point, a cutoff of 410 eV and the PAW files H, La, N and O. The start is the lowest state of this charge in an earlier search of many sites, shapes and spins, in r²SCAN and HSE06. Its relaxation is in the meta-GGA r²SCAN, as a closed shell. That state's bonds, charges and core levels are used to choose at most three atoms, within 5.5 Å of the defect. On that structure, r²SCAN, the screened hybrid HSE06 and the GGA PBEsol give each one's binding energy as the difference of two total energies (ΔSCF), without and with a whole core hole. Its electron leaves the cell, the valence electrons relax, and the atoms and the other core electrons are held. The hole has no spin, and there is no spin–orbit coupling. Such an energy holds a constant of the PAW file, so only its shift is given, from a reference in the same supercell. Our own code aligns each cell with the perfect one by its far atoms' core levels, and takes out the potential of a charged defect's images, as Kumagai and Oba's point charges (Phys. Rev. B 89, 195205) in the crystal's calculated static permittivity. Bader charges are from critic2, with the smooth valence density summed in the whole density's basins, so they can differ from all-electron ones. The warm-ups start from neutral atoms' density, which in a charged cell draws a harmless warning from VASP's mixer (BRMIX).", "definitions": "A positive shift is to a higher binding energy. It's that between two peaks of one sample, with one Fermi level, in the limit of few defects. A defect that moves the Fermi level also moves all the peaks together, which isn't counted. A charged defect's own potential is counted, with no screening by free carriers or by a nearby defect of the other sign. The initial-state part is from the Kohn–Sham core level in the ground state, and the screening part is the rest, which is negative where the electrons screen the hole better than at the reference. The final state is the one that an SCF with a closed shell reached, and there are no satellites, widths or intensities. Few atoms lie beside a dilute defect, so a shift doesn't show that its peak could be seen. A small v is a vacancy.", "lab_check": "This method missed its lab check, whose mark was a mean miss of 25%. On 36 shifts of a host's atom with one or two known bonds changed, r²SCAN's mean miss was 0.63 eV, or 56% of the measured shifts' mean size (59% in HSE06 and 52% in PBEsol). Of the 34 that were measured at 0.3 eV or more, it gave 33 the right sign and 1 almost no shift, but it gave the smaller shift of Si–H in silicon the wrong sign. All are lines of O, C, Si, Ge or As, so no metal's line was checked, and none was measured at a lone defect in a bulk crystal. They are of the same bond at a surface, at an interface or in a film, where its strain, screening and charge differ. Our shift was too large in 13 of the 14 where our defect was charged (mostly O–H), and too small in 15 of the 22 where it was neutral. On 6 shifts between two forms of a guest, mostly in heavily doped or implanted samples, r²SCAN's mean miss was 2.55 eV (89%), with every sign right. Most of that miss is from two shifts in SiO₂ between forms of opposite charge, which it made about 2.5 times too large.", "known_error": "In our tests in r²SCAN, a cell about twice as large moved 35 shifts at 16 charged defects by a mean 0.02 eV (1.5% of their mean size) and at most 0.08, and 12 shifts at 6 neutral ones by a mean 0.04 eV (6%) and at most 0.15, at a deep defect in silicon. A cutoff of 600 eV with harder PAW files for the light elements moved 20 shifts by a mean 0.01 eV (0.7%). Like atoms' core levels in the perfect cells differ by up to 0.04 eV, and mostly by under 0.01, so a shift of under 0.1 eV means little. Searching 61 defects again, with three times the random moves, found a lower state at 7 of their 183 stable charges (4%).", "notes": ["A list of an atom's neighbours stops at twelve or fourteen, and may skip mere contacts, so more atoms can lie within its range of lengths.", "H has no core level."], "lines": [{"line": "N 1s", "atom": "N1", "which": "the defect's own N", "neighbours_in_r²SCAN": "1 H at 1.02 Å, 6 La at 2.68 to 2.88 Å and 6 O at 3.11 to 3.18 Å", "Bader_charge_in_r²SCAN_e": -1.59, "against": "the line of N_O(-1) in the same crystal", "shift_eV": {"r²SCAN": 1.58, "HSE06": 1.64, "PBEsol": 1.42}, "agreement_between_methods": "The three methods agree on the sign. They span 0.22 eV, or 14% of their mean size.", "parts_in_r²SCAN_eV": {"initial_state": 1.08, "screening": 0.5}, "alignment_and_images_included_in_r²SCAN_eV": 0.12, "reference_sites_in_r²SCAN": [{"neighbours": "4 La at 2.33 to 2.39 Å and 3 O at 2.96 to 2.97 Å", "Bader_charge_e": -1.7}]}, {"line": "O 1s", "atom": "O17", "which": "of the O at and around the defect, the one with the largest initial-state shift, which is on or near a site of its own, 4.8 Å from the nearest part of the defect", "neighbours_in_r²SCAN": "4 La at 2.33 to 2.44 Å", "Bader_charge_in_r²SCAN_e": -1.36, "against": "the line of O on the same kind of site in the perfect crystal", "shift_eV": {"r²SCAN": 0.08, "HSE06": 0.08, "PBEsol": 0.08}, "shift_from_the_mean_line_of_all_its_sites_eV": {"r²SCAN": 0.21, "HSE06": 0.21, "PBEsol": 0.21}, "agreement_between_methods": "The three methods agree that it's within 0.1 eV of zero. They span 0.00 eV.", "parts_in_r²SCAN_eV": {"initial_state": 0.06, "screening": 0.02}, "alignment_and_images_included_in_r²SCAN_eV": 0.02, "reference_sites_in_r²SCAN": [{"share": 0.33, "neighbours": "6 La at 2.73 Å", "Bader_charge_e": -1.44, "shift_from_the_mean_eV": -0.26}, {"is_this_atom's": true, "share": 0.67, "neighbours": "4 La at 2.37 to 2.45 Å", "Bader_charge_e": -1.36, "shift_from_the_mean_eV": 0.13}]}], "structure_in_r²SCAN": {"shape": "One N lies on a 6-fold site of O, with 1 H at 1.02 Å, 6 La at 2.68 to 2.88 Å and 5 O at 3.11 to 3.18 Å. One H lies between the sites, with 1 N at 1.02 Å, 3 La at 2.44 to 2.45 Å and 3 O at 2.55 to 2.57 Å. Those two atoms are 1.02 Å apart. The site of O that holds N is of kind 1 of 2, which has 6 La at 2.73 Å in the perfect crystal.", "largest_force_eV_per_Å": 0.03, "nearest_and_most_shifted_atoms": {"columns": "atom, x, y and z (Å from the defect's middle), Bader charge (e), and initial-state shift (eV; La 3d, N 1s and O 1s) from its own site in the perfect crystal, or for one of the defect's own atoms from its reference", "rows": ["N1 0.003 -0.007 -0.512 -1.59 +1.08", "H2 -0.003 0.007 0.512 +0.24 –", "La3 0.001 2.378 1.107 +2.06 -0.05", "La4 -2.054 -1.188 1.109 +2.06 -0.05", "La5 2.054 -1.187 1.109 +2.06 -0.05", "O6 -1.937 1.121 1.746 -1.37 +0.00", "O7 1.940 1.122 1.747 -1.37 +0.00", "O8 0.000 -2.242 1.754 -1.37 +0.00", "La9 1.961 1.129 -1.945 +2.08 -0.06", "La10 0.001 -2.269 -1.949 +2.08 -0.06", "La11 -1.958 1.130 -1.945 +2.08 -0.05", "O12 1.979 -1.145 -2.627 -1.36 -0.02", "O13 -1.978 -1.145 -2.626 -1.36 -0.02", "O14 0.001 2.284 -2.629 -1.36 -0.02", "O15 0.001 2.313 3.545 -1.37 +0.01", "O16 -2.001 -1.153 3.548 -1.37 +0.01", "O17 0.001 4.605 1.783 -1.36 +0.06", "O18 -3.980 -2.310 1.777 -1.36 +0.05", "O19 3.980 -2.309 1.777 -1.36 +0.05"]}, "references": {"N_O(-1)": "One N lies on a 4-fold site of O, with 4 La at 2.33 to 2.39 Å and 3 O at 2.96 to 2.97 Å. The site of O that holds N is of kind 2 of 2, which has 4 La at 2.37 to 2.45 Å in the perfect crystal."}, "primitive_cell_Å": ["3.9352 0.0000 0.0000", "-1.9676 3.4080 0.0000", "0.0000 0.0000 6.1270"], "supercell_matrix": [[2, 4, 0], [2, -2, 0], [-1, -2, -2]], "nearest_image_Å": 13.6}, "run_times": ["r²SCAN relaxation in VASP, with core levels and a triplet's single point, 2 runs (120 to 121 atoms): 3,384 to 3,973 s each on 16 vCPUs (AMD EPYC).", "r²SCAN relaxation of the perfect cell in VASP, with core levels (120 atoms): 1,021 s on 16 vCPUs (AMD EPYC).", "r²SCAN single points without a core hole and with each, in VASP, from a semilocal warm-up, 3 runs (120 to 121 atoms): 1,214 to 2,394 s each on 16 vCPUs (AMD EPYC).", "HSE06 single point without a core hole, in VASP, from a semilocal warm-up, 3 runs (120 to 121 atoms): 1,325 to 1,659 s each on 16 vCPUs (AMD EPYC, Intel Xeon).", "HSE06 single point with a core hole, in VASP, from a semilocal warm-up, 5 runs (120 to 121 atoms): 1,027 to 2,904 s each on 16 vCPUs (AMD EPYC, Intel Xeon).", "PBEsol single points without a core hole and with each, in VASP, from a semilocal warm-up, 3 runs (120 to 121 atoms): 423 to 1,007 s each on 16 vCPUs (AMD EPYC, Intel Xeon).", "PBEsol single point without a core hole, in VASP, from a semilocal warm-up (120 atoms): 292 s on 16 vCPUs (AMD EPYC).", "r²SCAN single point in VASP, and its Bader charges in critic2, 3 runs (120 to 121 atoms): 374 to 503 s each on 16 vCPUs (AMD EPYC, Intel Xeon)."]}